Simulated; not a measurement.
{"formula": "K2Li3FeO4", "space_group": "P2_1/c", "property": "electronic permittivity and Born charges", "method": {"name": "HSE06 perturbation theory, with the ions held, on the structure from r²SCAN+U (U = 2.5 eV on Fe), in its magnetic order", "program": "dft", "known_error": "In our tests of HSE06 on 15 magnetic insulators, beside four in which it gave no value or didn't finish, the electronic permittivity was typically 6% from the measured one, and no crystal's mean error was much over 10%, except in two compounds of Eu, whose values were 20 and 51% too high."}, "notes": ["The indices and the reflectance, at normal incidence, hold well below the gap and above the vibrations, and the polarisability is by Clausius and Mossotti's relation. A single permittivity is a mean over directions, and the single index and the reflectance follow from the mean electronic permittivity. The principal indices are listed lowest first, and the birefringence is their spread.", "Tensors have x along a and y in the plane of a and b, and a Born tensor is that of the atom at its site's listed position, with a row for each direction of the field. An element's sites are numbered in the structure's order.", "The structure's stability wasn't tested in HSE06.", "The remaining notes are on the crystal's structure and ground state.", "In our tests on oxides, the gap in r²SCAN with a U missed measured ones by 0.5 eV on average, and was about as often too wide as too narrow.", "r²SCAN+U can choose the wrong magnetic order, or give one to a crystal that really has none."], "structure": {"cell": {"a": 5.546, "b": 8.745, "c": 10.975, "beta": 111.3}, "sites": [["K", "4e", 0.2019, 0.007, 0.3605], ["K", "4e", 0.2182, 0.2257, 0.6081], ["Li", "4e", 0.1194, 0.7386, 0.7007], ["Li", "4e", 0.1256, 0.0079, 0.9286], ["Li", "4e", 0.404, 0.5349, 0.2967], ["Fe", "4e", 0.4001, 0.712, 0.563], ["O", "4e", 0.2426, 0.549, 0.6225], ["O", "4e", 0.2418, 0.1763, 0.8553], ["O", "4e", 0.265, 0.6895, 0.3791], ["O", "4e", 0.2803, 0.6063, 0.1154]], "relaxed_in": "r²SCAN+U (U = 2.5 eV on Fe)", "starting_structure": "a calculated one from the Materials Project"}, "values": {"electronic_permittivity": 2.97, "refractive_index": 1.72, "principal_refractive_indices": [1.716, 1.724, 1.73], "birefringence": 0.014, "reflectance_below_the_gap": 0.071, "electronic_polarisability_Å3_per_formula_unit": 11.7, "electronic_permittivity_tensor": [[2.96, 0, 0.01], [0, 2.99, 0], [0.01, 0, 2.96]], "born_charges_e": [{"site": "K1", "mean": 1.18, "tensor": [[1.15, 0.13, -0.03], [0.03, 1.22, -0.03], [-0.02, -0.09, 1.18]]}, {"site": "K2", "mean": 1.18, "tensor": [[1.18, 0.01, 0.03], [0, 1.17, -0.06], [0.01, -0.08, 1.19]]}, {"site": "Li1", "mean": 1.02, "tensor": [[1.16, 0.09, -0.06], [0, 0.78, 0.07], [-0.03, 0.18, 1.13]]}, {"site": "Li2", "mean": 0.94, "tensor": [[1.07, 0.08, 0], [-0.13, 1.0, -0.2], [0.04, -0.14, 0.75]]}, {"site": "Li3", "mean": 0.97, "tensor": [[0.78, -0.12, -0.08], [-0.11, 1.07, -0.25], [-0.1, -0.03, 1.06]]}, {"site": "Fe", "mean": 2.26, "tensor": [[2.26, -0.15, 0.08], [-0.18, 2.27, 0.1], [0.09, 0.15, 2.26]]}, {"site": "O1", "mean": -1.84, "tensor": [[-1.93, -0.35, 0.22], [-0.45, -2.07, 0.21], [0.15, 0.14, -1.53]]}, {"site": "O2", "mean": -1.91, "tensor": [[-2.48, -0.17, -0.43], [-0.12, -1.56, -0.06], [-0.42, 0.03, -1.69]]}, {"site": "O3", "mean": -1.89, "tensor": [[-1.48, 0.09, 0.08], [-0.01, -1.54, -0.04], [0.04, -0.05, -2.65]]}, {"site": "O4", "mean": -1.92, "tensor": [[-1.72, -0.3, 0.19], [-0.43, -2.34, 0.33], [0.25, 0.29, -1.7]]}]}, "ground_state": {"method": "r²SCAN+U", "program": "dft", "energy_above_hull_meV_per_atom": 0, "magnetic_order": "antiferromagnetic"}, "run_times": {"this_property": ["HSE06 single point (40 atoms, 6 k-points, spin-polarised): 36 s on 16 vCPUs (AMD EPYC).", "HSE06 DFPT permittivity and Born charges with their ground state (40 atoms, 6 k-points, further k-points of its own for the field's response, spin-polarised): 7.3 min on 32 vCPUs (Intel Xeon).", "Together these used 4.0 vCPU-hours."]}}